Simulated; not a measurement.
{"formula": "Sr2Ni4Ga3", "space_group": "Cmce", "property": "optical response and colour of a metal", "method": {"name": "r²SCAN", "program": "dft", "known_error": "In our tests on 21 metals, its reflectance near 633 nm missed the measured one by 4 percentage points in the median, but by 19 to 28 in copper, TiN and AuAl₂, and in an earlier test by 38 in VN."}, "notes": ["The spectrum is that of independent particles, without local fields or spin–orbit coupling. The free electrons' damping isn't calculated, but taken as 0.1 eV. The transitions between bands are smeared by 0.1 eV, and their lifetimes, which would smooth peaks and dips, are left out.", "A reflectance is a flat surface's at normal incidence, and the colour is that of its mirror reflection in daylight. They and ε are means over polarisations. The film is free-standing and has that mean ε, and the sunlight is AM1.5G. The sphere is far smaller than the wavelength, and a value for a range is a mean over photon energy.", "The lowest plasmon is taken as the first energy at which ε₁ rises through zero with an ε₂ under 2, or under 5 if that zero is sharp. The strongest peak of energy loss can lie far higher. Over 8 eV ε₁ often grazes zero, so the plasmon can be many eV wide, and another zero could have counted. Its energy hasn't been tested against measurement."], "structure": {"cell": {"a": 5.566, "b": 15.372, "c": 7.104}, "sites": [["Sr", "8f", 0, 0.1044, 0.4118], ["Ni", "8e", 0.25, 0.4263, 0.25], ["Ni", "8f", 0, 0.1763, -0.0016], ["Ga", "4a", 0, 0, 0], ["Ga", "8e", 0.25, 0.2681, 0.25]], "relaxed_in": "r²SCAN", "starting_structure": "a guess, made by putting other elements into a known structure and scaling its cell"}, "values": {"unscreened_plasma_energy_of_free_electrons_eV": 3.23, "least_unscreened_plasma_energy_over_polarisations_eV": 3.08, "polarisation_of_plasmon_and_onset": "along c", "lowest_plasmon_eV": 13.11, "interband_onset_eV": null, "reflectance_percent": {"450 nm": 49, "550 nm": 56, "633 nm": 59, "650 nm": 59}, "permittivity_at_633_nm": {"ε1": -5.6, "ε2": 16}, "interband_ε2": {"0.5 eV": 86, "0.75 eV": 56, "1 eV": 34, "1.25 eV": 26, "1.5 eV": 23, "2 eV": 16, "3 eV": 9.8, "5 eV": 5.2}, "plasmonic_quality_−ε1/ε2_at_633_nm": 0.34, "colour_CIELAB": {"L*": 80, "a*": 0, "b*": 7, "C*": 7}, "sunlight_absorbed_by_an_opaque_piece_percent": 39, "daylight_through_a_10_nm_film_percent": 30, "width_of_hyperbolic_range_eV": 0.0, "absorption_of_a_small_sphere_in_water_um2_per_um3": {"400 to 700 nm": 22, "700 to 1350 nm": 5.6}, "mean_interband_ε2_from_800_to_2500_nm": 41}, "ground_state": {"method": "r²SCAN", "program": "dft", "energy_above_hull_meV_per_atom": 156, "magnetic_order": "none"}, "notes_on_the_results": {"notes": ["The free electrons' plasma energy is 3.23 eV (3.2 along a, 3.1 along b and 3.4 along c). The plasmon is given for light polarised along c, where the crystal conducts best. With the transitions between bands, the lowest plasmon lies at 13.11 eV, where that polarisation's ε₁ rises through zero and ε₂, with the free electrons' part, is 0.80.", "For light polarised along c, the ε₂ of the transitions between bands is already over 1 at 0.3 eV, the lowest energy that is looked at, so no onset is given. A clear window, in which it stays under 1 just above the plasmon, is looked for only where the plasmon lies under 5 eV.", "At 633 nm, depending on the polarisation, it reflects 55% along a, 62% along b and 59% along c, a contrast of 8 points by the unrounded values.", "The absorption of a small sphere of it in water has no strong, clear peak between 0.5 and 5 eV, but rises to 93 μm² per μm³ by 5 eV. The sphere's plasmon needs ε₁ near −3.5 and a small ε₂.", "From 5.76 eV to 6.38 eV, ε₁ is negative for one polarisation and positive for another. But to count as hyperbolic it has to be larger in size than ε₂ in both, and no such range is 0.05 eV wide. Within that stretch it comes nearest at 5.96 eV, where ε is −0.71 + 4.4i along a, 0.37 + 4.4i along b and −1.1 + 4.3i along c."]}, "run_times": {"this_property": ["r²SCAN single point with independent-particle optics (18 atoms, 216 k-points, 108-point k-mesh for the optics, 283 bands, k·p interpolation between the k-points): 2.5 min on 16 vCPUs (Intel Xeon)."]}}